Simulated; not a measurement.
{"formula": "Mn2Ga3", "space_group": "P4/m", "property": "magnetic moments under pressure", "method": {"name": "r²SCAN, from cells of slightly less and more volume with the shape and atoms relaxed, at 0 K", "program": "dft", "known_error": "In our tests of r²SCAN on three strongly magnetic metals, the net moment's fall with pressure was within 12% of the measured one in two of them, but three times too small in YFe₂, and in 29 crystals whose d ln m/d ln V was 1 or more, another meta-GGA found no magnetic order in half, and typically differed by a factor of two in the rest."}, "notes": ["r²SCAN can give V, Cr or Mn moments that are too large, or that the real metal lacks, and may then make it far too soft. In one test, on ten metals in which a third or more of the atoms were of those elements and had at least 1 μB, three bulk moduli were 24 to 43% below the measured ones, and the rest within 18%.", "The remaining notes are on the crystal's structure and ground state.", "r²SCAN can give a metal moments that are too large, or that the real one lacks, and can choose the wrong order.", "r²SCAN's large moments on Mn made several metals' volumes over 5% too large in our tests."], "values": {"log_moment_slope_with_log_volume": 0.82, "hydrostatic_bulk_modulus_GPa": 90.3}, "structure": {"cell": {"a": 6.202, "c": 3.749}, "sites": [["Mn", "4j", 0.1972, 0.3813, 0], ["Ga", "1a", 0, 0, 0], ["Ga", "1d", 0.5, 0.5, 0.5], ["Ga", "4k", 0.1053, 0.6857, 0.5]], "relaxed_in": "r²SCAN", "starting_structure": "a calculated one from the Alexandria database"}, "ground_state": {"method": "r²SCAN", "program": "dft", "energy_above_hull_meV_per_atom": 28, "magnetic_order": "antiferromagnetic"}, "notes_on_the_results": {"notes": ["With 2% less and more volume (steps of 0.02 in ln V), and the shape and atoms relaxed, in the same magnetic order, the pressure changes by +1.89 and −1.72 GPa, which is a bulk modulus of 90.3 GPa. Each 1% of volume changes a by 0.35% and c by 0.30%.", "The integral of the spin density's size, which is 1.52 μB per atom, changes by −1.65% when squeezed and by +1.61% when stretched, so d ln m/d ln V is 0.82."]}, "run_times": {"this_property": ["r²SCAN relaxation in a fixed cell, 5 runs (20 atoms, 320 k-points, spin-polarised): from 22 s (1 step) to 37 s (3 steps) on 16 vCPUs (AMD EPYC), summing to 2.5 min."]}}